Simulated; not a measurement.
{"formula": "KNa11", "space_group": "P6/mmm", "property": "orbital make-up of the electronic states", "method": {"name": "r²SCAN, with Löwdin's projections of the states", "program": "our DFT code", "known_error": "In our tests on 61 crystals, our DFT code and VASP agreed within 0.05 eV on a centre and 1 point on a share nine times in ten, but another choice of orbitals often changes a share by 10 to 60% of itself, and typically moves a centre by 0.1 eV, or by 0.3 for an early metal's d and 0.7 for a metal's p."}, "notes": ["Our DFT code projects the states on free atoms' orbitals, made orthogonal by Löwdin's method, and our own script averages over energy, so counts and shares are approximate.", "A shell's centre is the mean energy of the middle 80% of its filled states, over all its element's atoms, and its marks are the means around their 10% and 90% points. Its count includes its share of the bonds, so a formally empty shell has one too.", "Energies are from the Fermi level, and states are counted down to −17 eV. A shell may have gaps between its marks, so its centre is a mean and needn't be a level. Weight in a distant band can pull a mark far out, and the centre too.", "Densities of states are of both spins, and are converged to about 5%, except beside narrow peaks and in dips. Those at the Fermi level are averaged over about 0.1 eV, so beside a steep edge they take in its tail."], "values": {"filled_shells": {"K 3p": {"electrons_per_atom": 6.0, "centre_eV": -16.18, "lower_mark_eV": -16.3, "upper_mark_eV": -16.1}}, "states_at_the_fermi_level_per_eV_per_atom": 0.46, "mean_states_per_eV_per_atom_in_ranges_from_the_fermi_level": {"−1.5 to 0 eV": 0.4, "−0.3 to 0 eV": 0.43, "0 to 0.3 eV": 0.49, "0 to 1.5 eV": 0.55}}, "structure": {"cell": {"a": 12.255, "c": 3.747}, "sites": [["K", "1a", 0, 0, 0], ["Na", "2c", "1/3", "2/3", 0], ["Na", "3f", 0.5, 0, 0], ["Na", "6m", 0.1799, 0.3598, 0.5]], "relaxed_in": "r²SCAN", "starting_structure": "a calculated one from the Alexandria database"}, "ground_state": {"method": "r²SCAN", "program": "our DFT code", "energy_above_hull_meV_per_atom": 16, "magnetic_order": "none"}, "notes_on_the_results": {"notes": ["Within 1.5 eV of the Fermi level the density of states, per eV and atom and averaged over about 0.1 eV, is highest (0.64) at the upper end of that range. Within 1.5 eV of the Fermi level it is lowest (0.33) at the lower end of that range."]}, "run_times": {"this_property": ["Our DFT code, r²SCAN single point with density of states (12 atoms, 160 k-points, 882-point k-mesh for the density of states): 26 s on 16 vCPUs (Intel Xeon)."]}}